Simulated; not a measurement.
{"fragment": "cyclo[CH(CH3)CH2CH2CH2CH2]", "formula": "C6H12", "face": "HfN(100)", "about": "Part of a network of reactions for the thermal atomic layer deposition of HfN on itself. The slab was cut from the crystal at rev-vdW-DF2's lattice (a = 4.529 Å), and is 6.9 Å thick, with its lowest 50% of atoms held and Hf and N outermost. In rev-vdW-DF2 it had the lowest surface energy of 6 endings with the film's own formula, of 6 low-index faces that aren't polar, each in its smallest cell. In rev-vdW-DF2's tests of this slab with Cl, CO and an adatom, a finer k-mesh than the energies' moved an energy of adsorption by up to 0.02 eV (1.1%), a wider cell (where the site was the same) by 0.01 eV (0.6%), and more held layers by 0.07 eV (3.0%), where the percentages are of those energies' mean size. Its low work function can bring the program's warning of density in the vacuum, but 7.5 Å more vacuum moved the energies of NH₃, NH₂ and Br by at most 0.001 eV (0.1% of their binding). Vibrations are taken on a rigid slab, so by the reduced mass the stretch of a bond to one of its N, other than H's, can be a quarter or more too low.", "method": "Plane-wave PAW DFT. rev-vdW-DF2 made the structures and vibrations, from starts that learned potentials proposed, and r²SCAN+rVV10, optB88-vdW and RPBE are single points on those structures. optB88-vdW is close kin to rev-vdW-DF2, so their agreement shows little, and RPBE has no dispersion, so it binds large fragments too weakly. A star marks what is adsorbed. Each fragment is alone in its cell on a clean face, where a film that grows is crowded and rough. Energies are electronic, with no zero-point energy unless they say so. The slab is Hf40N40, with its lowest 40 atoms held, in a cell of 1.03 nm² by 25 Å, with a dipole correction. Its k-mesh is 2×2 shifted for structures and 3×3 for energies, which are extrapolated from a Gaussian smearing of 0.2 eV. Each energy had a search for lower electronic states. rev-vdW-DF2's also tested for a magnet, and the other methods have spin only where it found one. Free molecules and solids were relaxed in rev-vdW-DF2 too, in cells and meshes of their own, and each method has one cutoff for them and the slab. Atoms count as bonded within 1.22 times the sum of their covalent radii plus 0.1 Å, and hollows of different stacking aren't told apart. Wavenumbers are with the slab held still, so by the reduced mass the stretch of a bond to one of its atoms is too low, by up to about half where that atom is much the lighter.", "search": "The learned potential PET-MAD relaxed 112 starts, which were made by docking it at random sites. It then tried 96 changes to the lowest. Another learned potential relaxed 144 more starts. DFT relaxed 5 of the proposed structures.", "known_errors": ["Against 9 binding energies of H, O and small molecules on Ru, Rh and Ir, derived from measurements, the mean absolute error was 0.33 eV (29% of the mean size) in rev-vdW-DF2, 0.49 (43%) in r²SCAN+rVV10, 0.33 (29%) in optB88-vdW and 0.29 (25%) in RPBE. In rev-vdW-DF2, all of them were too strong. RPBE's error is mostly that of NH₃ and two alkanes, which it binds too weakly or not at all. In rev-vdW-DF2, 7 differences between them of over 0.2 eV (0.61 on average) were 25% off, and 100% had the right sign. So rev-vdW-DF2 missed our pass mark (0.2 eV and 25%, with differences under 50% off and 85% right in sign). Trends between faces are barely tested. No measured case had a halogen, a precursor or a large ligand, or was on Mo or a compound.", "A random 75 early fragments were searched again, about three times as hard and from another seed. In rev-vdW-DF2 that found a state over 0.1 eV lower (3% of a mean formation energy) in 6 of them, by at most 0.8 eV. The larger ones among them had had about 50 to 65 starts on PET-MAD, where later ones have 112."], "adsorption_energy_eV": {"reaction": "cyclo[CH(CH3)CH2CH2CH2CH2](g) → cyclo[CH(CH3)CH2CH2CH2CH2]*", "rev-vdW-DF2": -0.57, "r²SCAN+rVV10": -0.7, "optB88-vdW": -0.71, "RPBE": 0.3, "range": "1.01 eV, 177% of their mean size (0.14 eV without RPBE)", "signs": "differ, but only by RPBE's"}, "formation_energy_eV": {"reaction": "6 CH4(g) → cyclo[CH(CH3)CH2CH2CH2CH2]* + 6 H2(g)", "rev-vdW-DF2": 3.43, "r²SCAN+rVV10": 3.85, "optB88-vdW": 3.31, "RPBE": 5.15, "range": "1.84 eV, 47% of their mean size (0.54 eV without RPBE)", "signs": "agree"}, "desorption": {"about": "Whole, by detailed balance with an ideal gas, assuming that every collision sticks with no barrier, on 15 sites a nm². It may react sooner. The adsorbate's atoms vibrate harmonically on a rigid slab, with imaginary modes and those under 50 cm⁻¹ raised to that, which understates the entropy of what is loosely bound.", "°C": [200, 300, 400], "rev-vdW-DF2_zero_point_change_on_adsorbing_eV": -0.03, "free_energy_of_adsorption_at_10_Pa_eV": {"rev-vdW-DF2": [0.63, 0.87, 1.11], "r²SCAN+rVV10": [0.49, 0.74, 0.98], "optB88-vdW": [0.48, 0.72, 0.96]}, "log10_rate_constant_per_s": {"rev-vdW-DF2": [10.6, 11.6, 12.2], "r²SCAN+rVV10": [9.2, 10.4, 11.2], "optB88-vdW": [9.1, 10.3, 11.1], "range": [1.5, 1.3, 1.1]}, "unbound_at_this_structure_or_too_weakly_bound_for_a_rate_in": ["RPBE"]}, "in_rev-vdW-DF2": {"bonded": "H to 1 Hf", "bonds_to_the_slab_Å": {"H6–Hf(s)": [2.32]}, "own_bonds_Å": {"C1–C5": 1.52, "C5–C7": 1.53, "C7–C10": 1.53, "C10–C13": 1.54, "C5–C16": 1.54, "C13–C16": 1.55}, "bader_charge_e": -0.12, "bader_charges_e": {"C1": 0.02, "C5": 0.08, "C7": 0.04, "C10": 0.04, "C13": 0.04, "C16": 0.03}, "work_function_eV": {"clean": 2.87, "with_it": 2.49}, "d_band_centre_of_the_bonded_atoms_when_clean_eV": 1.44, "largest_move_of_a_slab_atom_Å": 0.02, "wavenumbers_cm-1": "10 35 44 64 67 78 101 200 246 299 424 518 595 728 781 827 872 884 895 922 963 980 1014 1078 1112 1146 1154 1184 1212 1224 1238 1250 1259 1282 1313 1358 1402 1415 1423 1436 1439 1445 2778 2816 2886 2900 2918 2921 2948 2968 2980 2983 2993 2998", "poses_and_their_eV_above_it_on_the_structures_mesh": [["H to 1 Hf", 0.0], ["no bond to the slab", 0.03], ["no bond to the slab", 0.06]], "structure_Å": "C1 0.00 0.00 3.70; H2 0.49 0.87 3.22; H3 0.06 0.13 4.79; H4 0.58 -0.90 3.43; C5 -1.45 -0.12 3.25; H6 -1.46 -0.29 2.15; C7 -2.25 -1.29 3.85; H8 -2.12 -1.29 4.94; H9 -1.92 -2.27 3.46; C10 -3.69 -0.95 3.48; H11 -3.87 -1.27 2.42; H12 -4.44 -1.48 4.08; C13 -3.79 0.59 3.58; H14 -4.28 0.88 4.52; H15 -4.40 1.01 2.76; C16 -2.33 1.11 3.53; H17 -2.18 1.90 2.77; H18 -2.03 1.55 4.50; Hf(s) -1.17 -0.35 -0.15"}, "run_times": ["a search for a fragment's poses with the learned potential PET-MAD (98 atoms): 605 s on 16 vCPUs (Intel Xeon).", "relaxations with a learned potential, and not DFT (98 atoms): 20 s on one shared H100.", "rev-vdW-DF2 relaxation of a slab, 6 runs (80 to 98 atoms): 41 to 748 s each on 16 vCPUs (AMD EPYC, Intel Xeon).", "rev-vdW-DF2 single point on a slab, with a search for lower electronic states, 3 runs (80 to 98 atoms): 50 to 641 s each on 16 vCPUs (AMD EPYC, Intel Xeon).", "r²SCAN+rVV10 single point on a slab, with a search for lower electronic states, 2 runs (80 to 98 atoms): 185 s each on 16 vCPUs (AMD EPYC).", "optB88-vdW single point on a slab, with a search for lower electronic states, 2 runs (80 to 98 atoms): 68 to 154 s each on 16 vCPUs (AMD EPYC, Intel Xeon).", "RPBE single point on a slab, with a search for lower electronic states, 2 runs (80 to 98 atoms): 60 to 79 s each on 16 vCPUs (AMD EPYC).", "rev-vdW-DF2 force constants of an adsorbate by finite differences in the DFT code, 3 runs (98 atoms): 820 to 4,628 s each on 16 vCPUs (AMD EPYC, Intel Xeon)."]}